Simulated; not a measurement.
{"formula": "NaNp2Cl8", "space_group": "C2/m", "property": "magnetic ground state among collinear orders", "method": {"name": "r²SCAN+U (U = 1 eV on Np)", "program": "dft", "known_error": "Our tests don't give its error for the magnetic order of a compound of Np or Pu, and it can choose the wrong order, or give one to a crystal that really has none."}, "notes": ["The moments are spins alone, and a site's is that within a sphere whose radius is about 0.4 of its atom's shortest bond.", "A label such as Cl1 counts that element's sites, in the structure's order.", "The values with spin–orbit coupling rest on a further run, with no atom moved and the spins started along c. All the others leave it out. A small change in an actinide's spin doesn't show that the coupling matters little.", "The moments on neptunium are the spins alone, without the orbital moment, which opposes the spin and is usually as large or larger. The real moments on neptunium, and their order, may be quite different, or they may vanish.", "The ground state's two gaps alone don't show whether spin–orbit coupling has inverted the bands."], "caution": "Some of these results are doubtful; see the notes after them.", "structure": {"cell": {"a": 10.949, "b": 8.607, "c": 7.103, "beta": 102.45}, "sites": [["Na", "2a", 0, 0, 0], ["Np", "4i", 0.311, 0, 0.551], ["Cl", "4i", 0.1961, 0, 0.8324], ["Cl", "4i", 0.4377, 0, 0.2607], ["Cl", "8j", 0.1346, 0.1921, 0.3229]], "relaxed_in": "r²SCAN+U (U = 1 eV on Np)", "starting_structure": "a calculated one from the Open Quantum Materials Database"}, "values": {"magnetic_order": "ferromagnetic", "kind_of_order_is_decided_in_this_method": false, "net_moment_μB_per_formula_unit": 7.0, "magnetisation_T": 0.25, "site_moments_μB": {"Np": 3.26, "Cl1": -0.03, "Cl2": -0.04}, "with_spin_orbit": {"sizes_of_spin_moments_μB": {"Np": 3.12}, "net_spin_moment_μB_per_formula_unit": 6.75}, "without_it_on_the_same_k_points": {"sizes_of_spin_moments_μB": {"Np": 3.26}, "net_spin_moment_μB_per_formula_unit": 7.0}, "list_of_orders": [{"order": "parallel spins", "energy_meV_per_magnetic_atom": 0}, {"order": "spins opposed in none of the Np–Np pairs at 4.35 Å, none at 4.52 Å and all at 6.81 Å", "energy_meV_per_magnetic_atom": 0.4}, {"order": "spins opposed in none of the Np–Np pairs at 4.35 Å, half at 4.52 Å and none at 6.81 Å", "energy_meV_per_magnetic_atom": 1.2}, {"order": "spins opposed in none of the Np–Np pairs at 4.35 Å, all at 4.52 Å and none at 6.81 Å", "energy_meV_per_magnetic_atom": 2.5}, {"order": "spins opposed in all of the Np–Np pairs at 4.35 Å, none at 4.52 Å and none at 6.81 Å", "energy_meV_per_magnetic_atom": 40}]}, "ground_state": {"method": "r²SCAN+U", "program": "dft", "energy_above_hull_meV_per_atom": 48}, "notes_on_the_results": {"notes": ["By their coarse meshes of k-points, the list's energies can be several meV off.", "The magnetic order is undecided, since the lowest states are too close to rank with confidence. One of them has opposed spins and no net moment, and the values are for another.", "This is the lowest state found from ten collinear starts. The list's distances and energies, per Np, are from rougher runs with fewer k-points, on the structure relaxed from parallel spins. With the full k-points, and relaxed only where that promised a gain, the best other state lies 0.3 meV per Np higher. The list leaves out further states, from +2.5 up.", "An order of the f orbitals shifts atoms by up to 0.06 Å, which is averaged out in the structure that is given. Before that averaging, Np has 7 Cl at 2.58 to 2.85 Å.", "The electrons with a U may settle in several states, and this is the lowest that a search found in this cell. The orbitals with a U have less symmetry than the starting structure, and the atoms were free to follow. A run that starts from free atoms' orbitals, with high parallel spins, ends instead in a metal. That lies 13 meV per atom above the lowest state that a search of the orbitals finds, with both on a starting guess that a learned potential had relaxed and DFT hadn't."]}}